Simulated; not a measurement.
{"formula": "Sr4OF6", "space_group": "P4_2/nmc", "property": "Seebeck coefficient against doping and temperature", "of": {"carriers": "electrons"}, "method": {"name": "Boltzmann equation at a constant relaxation time, on HSE06's bands with spin–orbit coupling, as our own script fitted them to its levels and r²SCAN's", "program": "The DFT code and BoltzTraP2 26.3.1", "known_error": "In our only tests with gaps over 1 eV in r²SCAN, on three oxides and TiCoSb, whose gaps reach 2.2 eV, it fell short of all 14 measured coefficients, typically by a third. Our checks add no k-points between the lines that a note describes, so a value can occasionally be off by several times what they show, above all where many bands cross near an edge, as in a supercell."}, "notes": ["Each mass is that of one parabolic band with as many electrons and the same conductivity or Seebeck coefficient.", "The values without an axis are for grains of all orientations side by side.", "While one sign of carrier conducts, the coefficient depends on how the relaxation time changes with energy, and not on its length. The second set of values has scattering in proportion to the density of states, which in doped crystals missed measurements by more, nearly always falling short, and sometimes had the wrong sign.", "The highest power factor is sought among the dopings of 10¹⁷ to 10²¹ per cm³ that give the coefficient the carriers' own sign, and leave the Fermi level within 0.5 eV of the gap.", "Doping only moves the Fermi level in the static crystal's bands, which is crude at 10²¹ per cm³. Phonon drag and polarons are left out, and whether the crystal can be so doped or so heated isn't calculated.", "The remaining notes are on the crystal's structure and ground state.", "The gap of a halide in r²SCAN is typically 25 to 35% too narrow, by our tests."], "structure": {"origin_choice": 2, "cell": {"a": 8.14, "c": 5.828}, "sites": [["Sr", "8g", 0.25, 0.0051, 0.046], ["O", "2a", 0.75, 0.25, 0.75], ["F", "4d", 0.25, 0.25, 0.2927], ["F", "8f", 0.5306, 0.4694, 0.25]], "relaxed_in": "r²SCAN", "starting_structure": "a calculated one from the Open Quantum Materials Database"}, "values": {"net_doping_per_cm3": [1e+18, 1e+19, 1e+20, 1e+21], "seebeck_coefficient_microvolt_per_K": {"300 K": [-416, -224, -75, null], "600 K": [-506, -310, -133, null], "900 K": [-559, -362, -176, null]}, "seebeck_coefficient_with_scattering_by_density_of_states_microvolt_per_K": {"300 K": [-372, -184, null, null], "600 K": [-459, -264, -96, null], "900 K": [-510, -314, -132, null]}, "seebeck_coefficient_by_axis_microvolt_per_K": {"a": {"300 K": [-416, -224, -74, null], "600 K": [-506, -309, -132, null], "900 K": [-558, -361, -175, null]}, "c": {"300 K": [-417, -225, -75, null], "600 K": [-507, -311, -134, null], "900 K": [-561, -364, -178, null]}}, "conductivity_over_relaxation_time_1e18_per_ohm_m_s": {"300 K": [0.051, 0.51, 4.9, null], "600 K": [0.049, 0.49, 4.8, null], "900 K": [0.048, 0.48, 4.7, null]}, "conductivity_over_relaxation_time_by_axis_1e18_per_ohm_m_s": {"a": {"300 K": [0.049, 0.49, 4.7, null], "600 K": [0.048, 0.48, 4.6, null], "900 K": [0.046, 0.46, 4.5, null]}, "c": {"300 K": [0.054, 0.54, 5.3, null], "600 K": [0.053, 0.53, 5.2, null], "900 K": [0.052, 0.52, 5.1, null]}}, "fermi_level_above_the_conduction_band_bottom_eV": {"300 K": [-0.06, 0.01, 0.14, null], "600 K": [-0.17, -0.05, 0.12, null], "900 K": [-0.31, -0.13, 0.09, null]}, "conductivity_mass_in_electron_masses": {"300 K": [0.56, 0.56, 0.58, null], "600 K": [0.57, 0.57, 0.59, null], "900 K": [0.59, 0.59, 0.6, null]}, "seebeck_mass_in_electron_masses": {"300 K": [0.55, 0.55, 0.55, null], "600 K": [0.55, 0.55, 0.56, null], "900 K": [0.56, 0.56, 0.56, null]}, "highest_power_factor_over_relaxation_time_1e10_W_per_m_K2_s": {"300 K": 3.1, "600 K": 8.5, "900 K": 15}, "doping_at_that_power_factor_per_cm3": {"300 K": 3e+19, "600 K": 1e+20, "900 K": 2e+20}, "seebeck_coefficient_at_that_power_factor_microvolt_per_K": {"300 K": -134, "600 K": -133, "900 K": -136}, "gap_of_these_bands_eV": 5.46}, "ground_state": {"method": "r²SCAN", "program": "dft", "energy_above_hull_meV_per_atom": 36, "magnetic_order": "none"}, "notes_on_the_results": {"notes": ["The bands are r²SCAN's, corrected by a fit to HSE06's own levels at 35 k-points. Near the edges the fit misses a point that is left out of it by about 4 meV, on average.", "The bands have a gap of 5.46 eV, against a gap of 4.37 eV in r²SCAN with spin–orbit coupling.", "Within 0.3 eV of their bottom, the conduction bands have minima at Γ (one valley).", "The sums count the calculated bands' states within 1.2 eV of the band edges, with BoltzTraP2's limit on the Fermi function's argument (fd._FD_XMAX) set to 60. For the second set, our script finds the mean squared velocity at each energy in bins of 0.005 meV, on up to eight randomly shifted k-meshes.", "BoltzTraP2 interpolated the bands from 202 k-points that symmetry leaves distinct, and misses further points near the edges by about 1 meV. The crystal's lattice planes lie up to 8.1 Å apart, so each k-point near a band edge was put on a line of 20 across the zone, at right angles to those planes. As a check, the sums were repeated with lines of half as many, with other random shifts. That changes the given tables of Seebeck coefficients and conductivities by 4% or less, with a coefficient's size taken as at least 86 μV/K and at most 500. Any that it changes by over 5%, or doesn't give, is null, as is an axis's coefficient wherever its conductivity is. So is any mass or power factor that rests on one, or itself changes by over 10%, or whose best doping isn't settled.", "A Seebeck coefficient is also null where the Fermi level would lie over 0.5 eV beyond the gap, which wasn't calculated."]}, "run_times": {"this_property": ["r²SCAN+SOC single point with band energies, 3 runs (22 atoms, 24 k-points): from 14 s (bands at 5 k-points) to 47 s (bands at 37 k-points) on 16 vCPUs (Intel Xeon), summing to 92 s.", "Gaussian-process model of a hybrid's correction to the bands, 3 runs: 1 s each on 4 vCPUs (AMD EPYC), summing to 3 s.", "HSE06+SOC single point with band energies, 2 runs (22 atoms, 8 k-points, light settings): 2.5 min (bands at 12 k-points) and 3.9 min (bands at 18 k-points) on 32 vCPUs (Intel Xeon).", "r²SCAN+SOC single point with band energies, 2 runs (22 atoms, 24 k-points): 1.7 min (bands at 83 k-points) and 3.7 min (bands at 84 k-points) on 16 vCPUs (Intel Xeon).", "BoltzTraP2, band interpolation and Boltzmann transport, 2 runs (22 atoms, 8 bands): 8 s (202 irreducible k-points) and 9 s (97 irreducible k-points) on 4 vCPUs (AMD EPYC).", "BoltzTraP2, band interpolation and search for valleys (22 atoms, 8 bands, 41 irreducible k-points): 2 s on 4 vCPUs (AMD EPYC).", "Together these used 5.3 vCPU-hours."]}}